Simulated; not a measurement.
{"formula": "Cs6TlSb3", "space_group": "P2_1/m", "property": "Mössbauer parameters", "of": {"nucleus": "121Sb"}, "method": {"name": "r²SCAN+rVV10", "program": "dft", "known_error": "In our tests its isomer shifts missed 16 measured ones by 0.5 mm/s on average, and its quadrupole couplings missed 83 measured ones of various elements, three of them Sb's, by 10% in the median."}, "notes": ["The parameters are for atoms at rest. Velocities are for the γ ray of 37.13 keV. The coupling is eQVzz, for the ground level's tabulated quadrupole moment Q of −543 mb (Stone, IAEA, INDC(NDS)-0833, 2021). A site's number counts its element's sites in the structure's order.", "The isomer shift is against InSb, from the density at the nucleus by a straight line that is fitted to the measured shifts of 16 sites. In our tests that line put InSb itself at +0.47 mm/s, and not at zero. How well it ranks similar crystals hasn't been tested.", "Spin–orbit coupling is left out, which can move the gradients at and beside Tl and Sb. In our tests it moved some heavy elements' by next to nothing, and Bi's in Bi₂Se₃ by over half.", "The remaining notes are on the crystal's structure and ground state.", "Without spin–orbit coupling, a narrow gap in r²SCAN+rVV10 of a compound of Sb, Te, Hg or Tl can be too wide as well as too narrow."], "values": {"sites": {"Sb1": {"isomer_shift_mm_per_s": 0.3, "quadrupole_coupling_mm_per_s": -11.81, "Vzz_1e21_V_per_m2": 26.9, "asymmetry": 0.6, "Vzz_axis": "towards a neighbouring Tl"}, "Sb2": {"isomer_shift_mm_per_s": 0.27, "quadrupole_coupling_mm_per_s": -11.27, "Vzz_1e21_V_per_m2": 25.7, "asymmetry": 0.35, "Vzz_axis": "towards a neighbouring Tl"}, "Sb3": {"isomer_shift_mm_per_s": 0.45, "quadrupole_coupling_mm_per_s": -12.9, "Vzz_1e21_V_per_m2": 29.4, "asymmetry": 0.45, "Vzz_axis": "towards a neighbouring Tl"}}, "mean_isomer_shift_mm_per_s": 0.34}, "structure": {"cell": {"a": 11.01, "b": 6.514, "c": 12.942, "beta": 101.38}, "sites": [["Cs", "2e", 0.0386, 0.25, 0.0763], ["Cs", "2e", 0.0521, 0.25, 0.4502], ["Cs", "2e", 0.3715, 0.25, 0.9836], ["Cs", "2e", 0.3768, 0.25, 0.3283], ["Cs", "2e", 0.409, 0.25, 0.6364], ["Cs", "2e", 0.735, 0.25, 0.2131], ["Tl", "2e", 0.8272, 0.25, 0.721], ["Sb", "2e", 0.0872, 0.25, 0.7714], ["Sb", "2e", 0.6818, 0.25, 0.8824], ["Sb", "2e", 0.7087, 0.25, 0.5054]], "relaxed_in": "r²SCAN+rVV10", "starting_structure": "a guess, made by putting other elements into another crystal's structure, and relaxing or resizing it with learned potentials"}, "ground_state": {"method": "r²SCAN+rVV10", "program": "dft", "energy_above_hull_meV_per_atom": 0, "magnetic_order": "none"}, "notes_on_the_results": {"notes": ["By Löwdin's projections, Sb1's valence shell holds 1.58 s and 3.75 p electrons, of which the p orbital along the axis of Vzz holds 1.04 electrons, and the two across it 1.36 each on average; Sb2's valence shell holds 1.60 s and 3.79 p electrons, of which the p orbital along the axis of Vzz holds 1.05 electrons, and the two across it 1.37 each on average; Sb3's valence shell holds 1.57 s and 3.75 p electrons, of which the p orbital along the axis of Vzz holds 1.03 electrons, and the two across it 1.36 each on average. These counts move charge from anions to cations, so they compare only between sites with like neighbours, and to about 0.03 electron. In our tests such counts followed large changes of a gradient, but not always those of about 10%. In a few test crystals an s electron was worth about −19 mm/s of shift, and a p electron +1."]}, "run_times": {"this_property": ["r²SCAN+rVV10 single point with electric field gradients (20 atoms, 50 k-points): 45 s on 16 vCPUs (Intel Xeon).", "r²SCAN+rVV10 single point (20 atoms, 50 k-points): 34 s on 16 vCPUs (Intel Xeon).", "Together these used 21 vCPU-minutes."]}}